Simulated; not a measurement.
{"formula": "BiInIrO6", "space_group": "P-31c", "property": "phonon spectrum", "method": {"name": "harmonic phonons by finite displacements in r²SCAN", "program": "The DFT code for the forces and phonopy 4.13 for the interpolation, with our own scripts for the force constants and sums", "known_error": "In our tests on crystals that r²SCAN makes magnetic metals, the highest optical frequency at Γ, without any longitudinal shift, was typically 4% from the measured one and at worst 19% (12 crystals), but it gave a stable ferromagnet (hcp Co) a large imaginary mode in two programs."}, "notes": ["The force constants are from frozen waves at 6 distinct wavevectors, on a superlattice that is at least 10 Å across. The softest waves were calculated again with more k-points.", "Its magnetic state has less symmetry than its space group, as has any distortion that comes with it, which can split modes, and where it makes two kinds of one named point, the softer is listed.", "The electrons are smeared by 0.15 eV, which weakens any anomaly that comes from the Fermi surface.", "The sums over the modes are given whether or not the crystal survives to each temperature, and leave out anharmonicity, thermal expansion, the electrons' part and the spins' part.", "The k-points can move a metal's low modes far: in our tests a denser mesh raised one by half in one metal, and made a large imaginary one real in another.", "The spectrum is that of this magnetic state, and weak moments that the real metal lacks could hide an instability.", "An instability that the Fermi surface causes between the calculated wavevectors could be missed, as could a weak one to a uniform strain.", "The Debye temperature is that of a Debye spectrum with the same mean frequency, and can lie far from the usual one, which rests on the sound waves.", "The dispersion's lines are in the reciprocal axes of the conventional cell, and run from Γ up to the wave that doubles the primitive cell. A point with * is interpolated, which is least sure for the lowest branches, and can make a real mode imaginary. The moments make some equivalent directions unlike. Each line is only one of those, and its indices don't say which.", "The vibrations are calculated without spin–orbit coupling, which can shift them with such heavy atoms.", "The remaining notes are on the crystal's structure and ground state.", "Without a U, r²SCAN can turn an insulating oxide or halide with moments into a metal.", "The magnetic orders were compared without spin–orbit coupling, which is strong on Ir, and can change which is lowest.", "r²SCAN can give a metal moments that are too large, or that the real one lacks, and can choose the wrong order."], "caution": "Some of these results are doubtful; see the notes after them.", "values": {"has_imaginary_modes": false, "highest_frequency_cm-1": 663, "optical_frequencies_at_gamma_cm-1": [65, 65, 67, 82, 87, 88, 91, 98, 99, 99, 115, 159, 168, 190, 195, 197, 217, 220, 244, 253, 277, 281, 283, 285, 298, 299, 342, 368, 371, 402, 423, 427, 451, 471, 472, 486, 492, 498, 499, 510, 516, 516, 528, 540, 554, 556, 575, 582, 635, 637, 660], "frequencies_at_zone_boundary_cm-1": {"M": [17, 44, 53, 66, 67, 69, 84, 87, 90, 91, 97, 98, 136, 139, 162, 176, 177, 184, 189, 216, 219, 219, 229, 244, 287, 291, 300, 302, 330, 332, 384, 397, 406, 425, 431, 456, 461, 482, 483, 499, 504, 507, 511, 518, 535, 550, 553, 566, 572, 572, 607, 621, 628, 653], "A": [45, 45, 45, 45, 61, 61, 87, 87, 95, 95, 95, 95, 117, 117, 178, 178, 184, 184, 224, 224, 230, 230, 235, 235, 291, 291, 293, 293, 325, 325, 394, 394, 399, 399, 446, 446, 475, 475, 477, 477, 509, 509, 512, 512, 526, 526, 566, 566, 571, 571, 584, 584, 657, 657], "L": [51, 53, 67, 68, 70, 70, 71, 72, 89, 90, 97, 98, 139, 140, 161, 161, 178, 179, 212, 212, 224, 226, 235, 240, 285, 288, 297, 303, 328, 332, 403, 408, 416, 417, 425, 427, 467, 469, 492, 496, 511, 511, 514, 515, 531, 535, 557, 558, 577, 578, 612, 614, 643, 643]}, "dispersion_cm-1": {"(ζ, 0, 0)": {"ζ = 0": [0, 0, 0, 65, 65, 67, 82, 87, 88, 91, 98, 99, 99, 115, 159, 168, 190, 195, 197, 217, 220, 245, 253, 277, 281, 283, 285, 298, 299, 342, 368, 371, 402, 423, 427, 451, 471, 472, 486, 492, 498, 499, 510, 515, 516, 528, 540, 554, 556, 575, 582, 635, 637, 660], "ζ = 1/4*": [38, 44, 55, 64, 70, 79, 82, 85, 87, 90, 94, 99, 109, 118, 161, 168, 173, 191, 213, 217, 225, 232, 239, 260, 281, 289, 296, 302, 314, 331, 388, 403, 406, 408, 427, 442, 468, 479, 488, 496, 499, 504, 512, 516, 526, 532, 552, 557, 559, 569, 585, 621, 650, 659], "ζ = 1/2": [17, 44, 53, 66, 67, 69, 84, 87, 90, 91, 97, 98, 136, 139, 162, 176, 177, 184, 189, 216, 219, 219, 229, 244, 287, 291, 300, 302, 330, 332, 384, 397, 406, 425, 431, 456, 461, 482, 483, 499, 504, 507, 511, 518, 535, 550, 553, 566, 572, 572, 607, 621, 628, 653]}, "(ζ, ζ, 0)": {"ζ = 0": [0, 0, 0, 65, 65, 67, 82, 87, 88, 91, 98, 99, 99, 115, 159, 168, 190, 195, 197, 217, 220, 245, 253, 277, 281, 283, 285, 298, 299, 342, 368, 371, 402, 423, 427, 451, 471, 472, 486, 492, 498, 499, 510, 515, 516, 528, 540, 554, 556, 575, 582, 635, 637, 660], "ζ = 1/3*": [44, 47, 72, 73, 75, 76, 79, 81, 83, 97, 100, 101, 136, 139, 168, 170, 171, 176, 198, 215, 215, 221, 233, 233, 288, 290, 293, 297, 332, 335, 401, 402, 406, 426, 433, 436, 470, 473, 485, 487, 505, 511, 512, 515, 537, 540, 548, 551, 588, 590, 608, 612, 641, 646], "ζ = 1/2": [17, 44, 53, 66, 67, 69, 84, 87, 90, 91, 97, 98, 136, 139, 162, 176, 177, 184, 189, 216, 219, 219, 229, 244, 287, 291, 300, 302, 330, 332, 384, 397, 406, 425, 431, 456, 461, 482, 483, 499, 504, 507, 511, 518, 535, 550, 553, 566, 572, 572, 607, 621, 628, 653]}, "(0, 0, ζ)": {"ζ = 0": [0, 0, 0, 65, 65, 67, 82, 87, 88, 91, 98, 99, 99, 115, 159, 168, 190, 195, 197, 217, 220, 245, 253, 277, 281, 283, 285, 298, 299, 342, 368, 371, 402, 423, 427, 451, 471, 472, 486, 492, 498, 499, 510, 515, 516, 528, 540, 554, 556, 575, 582, 635, 637, 660], "ζ = 1/4*": [24, 24, 33, 59, 59, 77, 84, 90, 90, 91, 98, 98, 99, 120, 165, 173, 190, 193, 201, 221, 224, 240, 247, 251, 286, 287, 295, 297, 306, 337, 375, 379, 414, 419, 423, 451, 472, 473, 481, 485, 504, 506, 513, 514, 517, 528, 549, 558, 561, 573, 579, 620, 647, 660], "ζ = 1/2": [45, 45, 45, 45, 61, 61, 87, 87, 95, 95, 95, 95, 117, 117, 178, 178, 184, 184, 224, 224, 230, 230, 235, 235, 291, 291, 293, 293, 325, 325, 394, 394, 399, 399, 446, 446, 475, 475, 477, 477, 509, 509, 512, 512, 526, 526, 566, 566, 571, 571, 584, 584, 657, 657]}}, "density_of_states": {"bin_width_cm-1": 40, "percent_of_modes": [1, 10, 12, 3, 7, 9, 2, 8, 3, 3, 7, 5, 11, 7, 5, 3, 3]}, "mean_frequency_cm-1": 320, "mean_frequency_by_element_cm-1": {"Bi": 81, "In": 163, "Ir": 193, "O": 408}, "debye_temperature_of_the_mean_frequency_K": 615, "widest_gap_cm-1": 26, "branch_groups": [{"branches": 30, "range_cm-1": [0, 342], "kinetic_energy_percent": {"O": 45, "Bi": 20, "In": 19, "Ir": 17}}, {"branches": 24, "range_cm-1": [368, 663], "kinetic_energy_percent": {"O": 94}}], "zero_point_energy_meV_per_atom": 59.6, "vibrational_free_energy_meV_per_atom": {"50 K": 59, "100 K": 56, "200 K": 44, "298 K": 24, "600 K": -75, "1000 K": -263}, "vibrational_entropy_J_per_K_mol_atoms": {"50 K": 2.8, "100 K": 7.5, "200 K": 16.2, "298 K": 23.4, "600 K": 38.7, "1000 K": 50.9}, "isochoric_heat_capacity_J_per_K_mol_atoms": {"50 K": 4.7, "100 K": 9.3, "200 K": 16.1, "298 K": 19.8, "600 K": 23.4, "1000 K": 24.4}, "isochoric_specific_heat_at_298_K_J_per_g_K": 0.291, "mean_on_site_force_constant_N_per_m": {"Bi": 106, "In": 256, "Ir": 681, "O": 180}, "rms_displacement_along_one_axis_at_298_K_Å": {"Bi": 0.092, "In": 0.087, "Ir": 0.068, "O": 0.097}, "rms_displacement_along_one_axis_at_0_K_Å": {"Bi": 0.034, "In": 0.036, "Ir": 0.028, "O": 0.059}, "rms_displacement_by_axis_at_298_K_Å": {"Bi": {"c": 0.088, "perpendicular to c": 0.094}, "In": {"c": 0.117, "perpendicular to c": 0.067}, "Ir": {"c": 0.082, "perpendicular to c": 0.059}, "O": {"c": 0.107, "perpendicular to c": 0.092}}}, "structure": {"cell": {"a": 5.416, "c": 9.487}, "sites": [["Bi", "2b", 0, 0, 0], ["In", "2c", "1/3", "2/3", 0.25], ["Ir", "2d", "2/3", "1/3", 0.25], ["O", "12i", 0.0308, 0.3784, 0.6357]], "relaxed_in": "r²SCAN", "starting_structure": "a calculated one from the Alexandria database"}, "ground_state": {"method": "r²SCAN", "program": "dft", "energy_above_hull_meV_per_atom": 60, "magnetic_order": "antiferromagnetic"}, "notes_on_the_results": {"notes": ["The zone's boundary is listed only where a wave doubles the cell. The softest mode there has 49% of its kinetic energy on Bi, 39% on In and 11% on O. In moves furthest.", "It's calculated as a metal, without LO–TO splitting, so if the real crystal has a gap, the top of each band of modes may be too low.", "The forces are those of its calculated antiferromagnetic order at 0 K.", "The remaining notes are on the crystal's structure and ground state.", "A non-collinear magnetic order, of which none was calculated, is likely to be lower.", "Spin–orbit coupling takes the ground state's density of states at the Fermi level from 0.04 to 0.10 per eV per atom."]}, "run_times": {"this_property": ["r²SCAN single point, 181 runs (spin-polarised): from 57 s (36 atoms, 96 k-points) to 12 min (72 atoms, 96 k-points) on 16 vCPUs (AMD EPYC), summing to 14 h.", "phonopy, phonon spectrum and thermal properties from given force constants (18 atoms): 3 s on 4 vCPUs (AMD EPYC).", "phonopy, phonon density of states from given force constants (18 atoms): 2 s on 4 vCPUs (AMD EPYC).", "phonopy, phonon dispersion from given force constants (18 atoms): 2 s on 4 vCPUs (AMD EPYC).", "Together these used 227 vCPU-hours."]}}